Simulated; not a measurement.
{"formula": "CsTl2Mn3Cl9", "space_group": "R-3m", "property": "relaxed structure and formation energy", "method": {"name": "r²SCAN+U+rVV10 (U = 1.7 eV on Mn)", "program": "our DFT code", "known_error": "On oxides and halides with a U in our tests, it missed measured formation enthalpies by 0.03 eV per atom and volumes by 2% on average. Its competing phases and elements may have used any of our builds. Put on one zero, their energies agreed within 0.13 meV per atom in nine of ten, but about one magnetic run in fifty ended in another state."}, "notes": ["A learned potential took the relaxation's first steps, and DFT finished it. No distortion of lower symmetry was looked for, except any that an order of spins or orbitals brings, so the crystal may be unstable against one.", "The values with spin–orbit coupling rest on a further run, with no atom moved and the spins started along c. All the others leave it out. In our tests on six compounds, our DFT code and VASP differed by 0.01 eV per atom on average in the coupling's effect on the formation energy.", "The hull is built from a list of measured and predicted phases of these elements, in the same method. Most of those were relaxed by a learned potential and then loosely by DFT, which in a few left the potential's cell as it was.", "The energies of the metals with a U, and of O₂, F₂ and Cl₂, each have a shift that is fitted to measured formation enthalpies.", "A label such as Mn1 counts that element's sites, in the structure's order.", "The formation energy is relative to bcc Cs, hcp Tl, Mn's fitted energy and Cl₂'s fitted energy.", "Our list of phases has no other structure of this formula, so none was compared.", "Its gap is called direct or indirect in the zone of the magnetic cell, which is twice as large as the crystal's primitive cell and folds its bands.", "In our tests on five chlorides and bromides, the gap in r²SCAN with a U was up to 1.5 eV too narrow.", "With spin–orbit coupling a gap in r²SCAN+U+rVV10 is usually too narrow, so it needn't be nearer the real one than the gap without.", "r²SCAN+U+rVV10 can choose the wrong magnetic order, or give one to a crystal that really has none."], "caution": "Some of these results are doubtful; see the notes after them.", "values": {"formation_energy_eV_per_atom": -1.628, "energy_above_hull_meV_per_atom": 20, "band_gap_eV": 3.89, "gap_is_direct": true, "least_direct_gap_eV": 3.89, "density_g_per_cm3": 4.38, "volume_Å3_per_atom": 25.91, "magnetic_order": "antiferromagnetic", "kind_of_order_is_decided_in_this_method": true, "net_moment_μB_per_formula_unit": 0.0, "formation_energy_with_spin_orbit_eV_per_atom": -1.601, "band_gap_with_spin_orbit_eV": 3.54, "dimensions_of_bonding": 3, "is_polar": false, "nearest_neighbours_Å": {"Mn–Cl": 2.49, "Cs–Cl": 3.53, "Tl–Cl": 3.53}, "neighbours": {"Cs": "12 Cl (6 at 3.53 and 6 at 3.63 Å) [CsCl₁₂ cuboctahedron]", "Tl": "12 Cl (6 at 3.53, 3 at 3.62 and 3 at 3.66 Å) [TlCl₁₂ anticuboctahedron]", "Mn1": "6 Cl at 2.52 Å and 2 Mn at 3.07 Å [MnCl₆ octahedron]", "Mn2": "6 Cl (3 at 2.49 and 3 at 2.54 Å) and 1 Mn at 3.07 Å [MnCl₆ octahedron]", "Cl1": "2 Mn at 2.49 Å (180° apart), 2 Cs at 3.53 Å and 2 Tl at 3.66 Å", "Cl2": "2 Mn at 2.52 and 2.54 Å (75° apart), 3 Tl (2 at 3.53 and 1 at 3.62 Å) and 1 Cs at 3.63 Å"}, "lowest_mixture_of_other_formulas": [{"formula": "TlMnCl3", "space_group": "Pnma", "share_of_atoms": 0.667, "formation_energy_eV_per_atom": -1.48, "structure_is_from": "the Materials Project"}, {"formula": "CsMnCl3", "space_group": "R-3m", "share_of_atoms": 0.333, "formation_energy_eV_per_atom": -1.982, "structure_is_from": "the Materials Project"}], "energy_above_that_mixture_meV_per_atom": 20}, "structure": {"cell": {"a": 7.066, "c": 26.971}, "sites": [["Cs", "3a", 0, 0, 0], ["Tl", "6c", 0, 0, 0.2206], ["Mn", "3b", 0, 0, 0.5], ["Mn", "6c", 0, 0, 0.386], ["Cl", "9e", 0.5, 0, 0], ["Cl", "18h", 0.1642, 0.8358, 0.5561]], "relaxed_in": "r²SCAN+U+rVV10 (U = 1.7 eV on Mn)", "before_relaxation": {"source": "a calculated one, made by putting other elements into a structure from the Materials Project or the Crystallography Open Database and relaxing it with the learned potential PET-OMat", "space_group": "R-3m", "cell": {"a": 7.258, "c": 27.397}, "sites": [["Cs", "3a", 0, 0, 0], ["Tl", "6c", 0, 0, 0.2207], ["Mn", "3b", 0, 0, 0.5], ["Mn", "6c", 0, 0, 0.3848], ["Cl", "9e", 0.5, 0, 0], ["Cl", "18h", 0.1584, 0.8416, 0.5567]]}}, "notes_on_the_results": {"notes": ["Through its 12 Cl, Tl shares faces with 3 Tl and 7 Mn, and corners with 9 Tl and 3 Mn. Through its 6 Cl, Mn1 shares faces with 6 Tl and 2 Mn. Through its 6 Cl, Mn2 shares faces with 4 Tl and 1 Mn, and corners with 3 Tl and 3 Mn (Mn–Cl–Mn 180°). That count leaves out Cs.", "Occupations of the d shells' natural orbitals, out of 1 for each spin, with U = 1.7 eV on Mn: Mn1, majority 1.00 × 2, 0.99 × 3 and minority 0.10 × 2, 0.03 × 3; Mn2, majority 1.00 × 3, 0.99 × 2 and minority 0.10 × 2, 0.03 × 3.", "Its band edges weren't searched for again with spin–orbit coupling, so its gap with that may be too wide."]}, "run_times": {"relaxation_and_ground_state": ["The learned potential PET-OMat, first guess at the structure, which DFT may not use (15 atoms): 8 s on 4 vCPUs (AMD EPYC).", "Our DFT code, r²SCAN+U+rVV10 single point, 6 runs (15 atoms, spin-polarised): from 8 s (25 k-points) to 25 s (25 k-points, light settings) on 4 vCPUs, summing to 1.9 min.", "Our DFT code, r²SCAN+U+rVV10 single point, 8 runs (30 atoms, spin-polarised, light settings): from 6 s to 12 s (both of those: 16 k-points) on 16 vCPUs, summing to 60 s.", "Our DFT code, r²SCAN+U+rVV10 relaxation, 4 runs (spin-polarised): from 8 s (15 atoms, 108 k-points, 2 steps) to 20 s (30 atoms, 16 k-points, 7 steps) on 16 vCPUs (AMD EPYC), summing to 57 s.", "Our DFT code, r²SCAN+U+rVV10 single point with band energies, 3 runs (30 atoms, spin-polarised): from 18 s (64 k-points, bands at 17 k-points) to 26 s (16 k-points, bands at 8 k-points) on 16 vCPUs, summing to 70 s.", "Our DFT code, r²SCAN+U+rVV10+SOC single point with band energies (30 atoms, 16 k-points, bands at 8 k-points): 26 s on 16 vCPUs (AMD EPYC).", "Together these used 65 vCPU-minutes."]}}